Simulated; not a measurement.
{"formula": "Al4SnO7", "space_group": "Pmn2_1", "property": "point defect", "of": {"defect": "F on O's site", "site": ["O", "4b", 0.1479, 0.1957, 0.6646]}, "method": {"name": "HSE06 supercell at one k-point, with the atoms held where r²SCAN left them after a search in PBEsol, and corrected for its size", "program": "VASP 6.6.1, with our DFT code for the band gap and the permittivities, and pydefect 0.10.1 for the correction"}, "notes": ["Only the nearest neighbours are listed, so longer bonds may be left out.", "The remaining notes are on the crystal's structure and ground state.", "The gap in r²SCAN is typically 20 to 30% too narrow, by our tests."], "caution": "Some of these results are doubtful; see the notes after them.", "structure": {"cell": {"a": 12.64, "b": 5.177, "c": 4.966}, "sites": [["Al", "4b", 0.1207, 0.1699, 0], ["Al", "4b", 0.2443, 0.6732, 0.0139], ["Sn", "2a", 0, 0.6663, 0.3401], ["O", "2a", 0, 0.3104, 0.1005], ["O", "4b", 0.1237, 0.8375, 0.0835], ["O", "4b", 0.1479, 0.1957, 0.6646], ["O", "4b", 0.2199, 0.3643, 0.1676]], "relaxed_in": "r²SCAN", "starting_structure": "a calculated one from the Alexandria database"}, "values": {"host_band_gap_eV": 4.67, "stable_charges": null, "transition_levels": [{"charges": "+1/-1", "above_valence_band_eV": null, "below_conduction_band_eV": null}]}, "ground_state": {"method": "r²SCAN", "program": "our DFT code", "energy_above_hull_meV_per_atom": 110, "magnetic_order": "none"}, "notes_on_the_results": {"notes": ["Charges from +1 to −1 were calculated, in a supercell of 96 atoms whose images lie 10.4 Å apart. There, at one mean-value k-point, away from Γ, VASP relaxed 14 defect structures with PBEsol, and then, with r²SCAN, the best at each charge that the defect held. A relaxation stops, often at its first step in the second functional, once it is predicted to gain under 4 meV more in the first or 8 meV in the second, and that gain is counted. One that runs out of steps may have up to 50 meV left. The size correction (after Kumagai and Oba) uses a static permittivity of 5.7 to 8.5 by axis. Of three sites it is on the one that is lowest at a charge of +1, by 0.37 and 1.42 eV in PBEsol. Its other charges were started only there, and on another site its levels may differ. Of the four sites that O has, only three were calculated.", "VASP then ran HSE06 on three of the defect's structures and on the perfect cell, with the atoms held. Those are the states that were stable in r²SCAN or might become so, and the hybrid hasn't tested any other charge. The valence-band top is the perfect cell's highest level, moved by r²SCAN's step from its k-point to the true top, and the gap of 4.7 eV is HSE06's by our DFT code. These values leave out spin–orbit coupling, which narrows the ground state's gap by 0.02 eV.", "As the Fermi level rises through the gap, the defect's charge seems to go from +1 to −1. (+1/−1) isn't settled: at a charge of 0, the study in r²SCAN, with self-interaction taken out, traps its electron, and the hybrid binds it less than that study does, and by under 0.6 eV if at all, on a structure from that study. Whatever that state's energy, the charges +1 and −1 cross 3.98 eV above the valence-band top and 0.69 eV below the conduction-band bottom, so the donor level is at least that deep. The charge of −1 may not be stable at all, since the state at a charge of 0 may lie lower.", "Counting from the valence-band top, the study from r²SCAN's energies, in the same gap, has (+1/0) at 3.68 eV; (0/−1) unsettled at 4.28 eV. That study's energy at a charge of 0 isn't plain r²SCAN's, whose self-interaction tends to spread a carrier. The trapped electron's energy is taken from its orbital, as calculated in the same structure without that carrier.", "At a charge of +1, it has 2 Al at 1.78 to 1.91 Å, where O had 2 Al at 1.70 Å, and lies 0.3 Å off the site, and one O atom has moved 0.8 Å towards the defect's site. At a charge of −1, it has 2 Al at 1.84 to 2.00 Å, where O had 2 Al at 1.70 Å (of which 1 Al is now 3.41 Å away), and lies 1.9 Å off the site.", "With self-interaction taken out, the study in r²SCAN traps an electron 0.98 eV from the conduction-band bottom, at a charge of 0. Methods can differ by half an eV or more on such a carrier, even on one structure.", "These further numbers aren't settled. A state at a charge of 0 isn't counted, since a carrier is bound less than in r²SCAN with its self-interaction taken out. If it is counted, then by HSE06's own states, at +1, 0 and −1, the metastable (+1/0) lies 0.27 eV below the conduction-band bottom.", "HSE06 often makes so wide a gap too narrow, by a few tenths of an eV or, in the widest, by over 2 eV, so levels may lie further from one edge or both than is given, and one just inside the true gap may be missed."], "on_the_method": {"known_error": "Twenty donors' levels were 0.13 eV from measured ones on average, but the eight deeper than 0.1 eV were 0.3 off and the worst 1.2."}}, "run_times": {"this_property": ["Our DFT code, r²SCAN single point (24 atoms, 32 k-points): 14 s on 4 vCPUs (AMD EPYC).", "Our DFT code, HSE06 single point with band energies (24 atoms, 18 k-points, bands at 1 k-point): 74 s on 16 vCPUs (AMD EPYC).", "Our DFT code, r²SCAN single point with band energies (24 atoms, 64 k-points, bands at 4 k-points): 19 s on 4 vCPUs (AMD EPYC).", "Our DFT code, r²SCAN DFPT Γ-point phonons, permittivity and Born charges with their ground state (24 atoms, 32 k-points, further k-points of its own for the field's response): 62 s on 16 vCPUs (AMD EPYC).", "pydefect, finite-size charge corrections, 21 runs: 2 to 4 s each on 4 vCPUs (AMD EPYC), summing to 60 s.", "Its runs, timed or not, include those on the perfect crystal, and the semilocal search for the defect's structures."]}}